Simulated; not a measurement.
{"step": "Hf(N(CH3)2)(NH2)* → Hf(HN(CH3)2)(NH)*", "face": "HfN(100)", "about": "Part of a network of reactions for the thermal atomic layer deposition of HfN on itself. The slab was cut from the crystal at rev-vdW-DF2's lattice (a = 4.529 Å), and is 6.9 Å thick, with its lowest 50% of atoms held and Hf and N outermost. In rev-vdW-DF2 it had the lowest surface energy of 6 endings with the film's own formula, of 6 low-index faces that aren't polar, each in its smallest cell. In rev-vdW-DF2's tests of this slab with Cl, CO and an adatom, a finer k-mesh than the energies' moved an energy of adsorption by up to 0.02 eV (1.1%), a wider cell (where the site was the same) by 0.01 eV (0.6%), and more held layers by 0.07 eV (3.0%), where the percentages are of those energies' mean size. Its low work function can bring the program's warning of density in the vacuum, but 7.5 Å more vacuum moved the energies of NH₃, NH₂ and Br by at most 0.001 eV (0.1% of their binding). Vibrations are taken on a rigid slab, so by the reduced mass the stretch of a bond to one of its N, other than H's, can be a quarter or more too low.", "method": "Plane-wave PAW DFT in our DFT code. rev-vdW-DF2 made the structures and vibrations, from starts that learned potentials proposed, and r²SCAN+rVV10, optB88-vdW and RPBE are single points on those structures. optB88-vdW is close kin to rev-vdW-DF2, so their agreement shows little, and RPBE has no dispersion, so it binds large fragments too weakly. A star marks what is adsorbed. Each fragment is alone in its cell on a clean face, where a film that grows is crowded and rough. Energies are electronic, with no zero-point energy unless they say so. The slab is Hf40N40, with its lowest 40 atoms held, in a cell of 1.03 nm² by 25 Å, with a dipole correction. Its k-mesh is 2×2 shifted for structures and 3×3 for energies, which are extrapolated from a Gaussian smearing of 0.2 eV. Each energy had a search for lower electronic states. rev-vdW-DF2's also tested for a magnet, and the other methods have spin only where it found one. Wavenumbers are with the slab held still, so by the reduced mass the stretch of a bond to one of its atoms is too low, by up to about half where that atom is much the lighter. Reactants and products are each at their lowest found, and apart, from runs that aren't among those timed here. Atoms count as bonded within 1.22 times the sum of their covalent radii plus 0.1 Å, and hollows of different stacking aren't told apart.", "search": "The learned potential PET-MAD began 18 scans and 40 guesses with the bonds half made, and refined the lowest, which it also tried at 24 other places. Another learned potential climbed from 32 copies of the lowest tops. DFT tried 1 of the lowest paths, and a lower one may exist. Moves between sites and conformers are taken to be faster than the step. One calculator jumped between all these structures, which is the likely cause of any warning on its trajectory's energy.", "known_errors": ["Against 15 barriers of small molecules on Ru, Rh, Ir and NiAl, derived from measurements (three are those of functionals that match molecular beams, one of them RPBE), the mean absolute error was 0.41 eV (46% of the mean size) in rev-vdW-DF2, 0.50 (55%) in r²SCAN+rVV10, 0.35 (39%) in optB88-vdW and 0.16 (18%) in RPBE. On average rev-vdW-DF2 put the 7 from the gas 0.56 eV (77%) too low, the 5 splittings on the surface 0.29 eV (31%) too low and the 3 recombinations 0.28 eV (22%) too high. In rev-vdW-DF2, 29 differences between them of over 0.2 eV (0.87 on average) were 58% off, and 86% had the right sign. So rev-vdW-DF2 missed our pass mark (0.2 eV and 25%, with differences under 50% off and 85% right in sign). RPBE met it. Trends between faces are barely tested. No measured case had a halogen, a precursor or a large ligand, or was on Mo or a silicide.", "In all 26 whole reactions that were checked against tabulated enthalpies (of metal halides, carbonyls and RuO₄), all four methods put the way from the gaseous precursor to the film too far uphill, by a mean 1.6 to 1.9 eV a molecule (47% to 57% of the mean size). Their spread doesn't show this error, and how it's shared among the steps is unknown.", "A random 162 steps were searched again on PET-MAD alone, about three times as hard and from another seed. In rev-vdW-DF2 its top was over 0.1 eV lower (about 14% of a typical barrier) in 24, and that much higher in 11. Only 10 of the lower ones were converged saddles that lead to the products, and those were at most 0.5 eV lower.", "As a test of the program alone, VASP made r²SCAN+rVV10 single points on the same structures for 1099 steps of smaller fragments without spin. Its barriers differed from our DFT code's by a mean 0.004 eV (0.6% of their mean size), and by at most 0.03."], "outcome": "The top is a saddle that was converged on DFT's forces, with a negative curvature along its mode. DFT relaxations from its two sides gave the structures before and after it. Those could stop at 0.05 eV/Å, so either may be a shelf and no true minimum.", "top_above_the_reactants_eV": {"rev-vdW-DF2": 2.08, "r²SCAN+rVV10": 2.18, "optB88-vdW": 2.14, "RPBE": 1.55, "range": "0.63 eV, 32% of their mean size (0.10 eV without RPBE)"}, "reaction_energy_eV": {"rev-vdW-DF2": 1.18, "r²SCAN+rVV10": 1.27, "optB88-vdW": 1.2, "RPBE": 0.68, "range": "0.59 eV, 55% of their mean size (0.09 eV without RPBE)", "signs": "agree"}, "rates": {"about": "By transition-state theory, at kT/h over the highest in free energy of the top and the two sides, with no tunnelling, diffusion or count of equivalent paths. Where two fragments meet, a constant is per site, and is to be multiplied by both coverages. The adsorbate's atoms vibrate harmonically on a rigid slab, with imaginary modes and those under 50 cm⁻¹ raised to that, which understates the entropy of what is loosely bound.", "°C": [200, 300, 400], "forward": {"rev-vdW-DF2_zero_point_change_to_the_top_eV": -0.12, "rev-vdW-DF2_prefactor_over_the_top_at_300_°C_per_s": "6.4e+13", "log10_rate_constant_per_s": {"rev-vdW-DF2": [-7.1, -3.4, -0.8], "r²SCAN+rVV10": [-8.2, -4.3, -1.5], "optB88-vdW": [-7.8, -3.9, -1.3], "RPBE": [-1.5, 1.2, 3.1], "range": [6.7, 5.5, 4.6], "range_without_RPBE": [1.1, 0.9, 0.7]}}, "backward": {"rev-vdW-DF2_zero_point_change_to_the_top_eV": -0.14, "rev-vdW-DF2_prefactor_over_the_top_at_300_°C_per_s": "2.3e+12", "log10_rate_constant_per_s": {"rev-vdW-DF2": [4.2, 5.7, 6.7], "r²SCAN+rVV10": [4.2, 5.6, 6.6], "optB88-vdW": [3.8, 5.3, 6.4], "RPBE": [4.5, 5.9, 6.9], "range": [0.7, 0.6, 0.5], "range_without_RPBE": [0.4, 0.4, 0.3]}}}, "in_rev-vdW-DF2": {"apart": {"Hf(N(CH3)2)(NH2)*": "Hf to 4 Hf and 1 N; N to 1 Hf (×2)", "Hf(HN(CH3)2)(NH)*": "Hf to 4 Hf and 1 N; N to 1 Hf"}, "along_the_path": {"before": {"eV_against_the_top_on_the_structures_mesh": -2.1, "parting_N11–H12_Å": 1.03, "forming_N6–H12_Å": 4.88, "bonded": "Hf to 4 Hf and 1 N; N to 1 Hf (×2)"}, "top": {"eV_against_the_top_on_the_structures_mesh": 0.0, "parting_N11–H12_Å": 1.33, "forming_N6–H12_Å": 1.37, "bonded": "Hf to 4 Hf and 1 N; N to 1 Hf"}, "after": {"eV_against_the_top_on_the_structures_mesh": -0.85, "parting_N11–H12_Å": 3.72, "forming_N6–H12_Å": 1.03, "bonded": "Hf to 4 Hf and 1 N; N to 1 Hf"}}, "at_the_top": {"bonds_to_the_slab_Å": {"Hf1–N(s)": [2.16], "Hf1–Hf(s)": [3.1, 3.11, 3.19, 3.23], "N11–Hf(s)": [2.17]}, "own_bonds_Å": {"Hf1–N6": 2.23, "C2–N6": 1.46, "N6–C7": 1.46, "Hf1–N11": 2.1, "Hf1–H12": 2.08, "N11–H12": 1.33}, "bader_charge_e": -0.16, "bader_charges_e": {"Hf1": 1.1, "C2": 0.33, "N6": -1.16, "C7": 0.34, "N11": -1.42}, "work_function_eV": {"clean": 2.87, "with_it": 2.89}, "d_band_centre_of_the_bonded_atoms_when_clean_eV": 1.44, "largest_move_of_a_slab_atom_Å": 0.2, "wavenumbers_cm-1": "1428i 46 63 67 78 95 122 146 167 217 224 247 297 401 451 518 582 662 917 1039 1067 1121 1134 1222 1387 1413 1422 1433 1441 1456 1461 1647 2862 2865 2904 2919 2954 2981 3312", "structure_Å": "Hf1 0.00 0.00 2.13; C2 0.73 -0.20 5.24; H3 1.26 0.69 4.87; H4 -0.06 0.15 5.93; H5 1.45 -0.80 5.84; N6 0.17 -0.97 4.13; C7 -0.53 -2.16 4.58; H8 -1.40 -1.90 5.22; H9 0.13 -2.82 5.18; H10 -0.90 -2.73 3.72; N11 1.92 -0.85 2.21; H12 1.21 -1.23 3.28; H13 2.69 -0.33 2.64; Hf(s) -2.04 1.11 -0.07; Hf(s) 1.04 2.16 -0.05; Hf(s) 2.09 -0.97 0.05; Hf(s) -1.02 -1.98 -0.04; N(s) 0.04 0.08 -0.03"}}, "run_times": ["a search for a fragment's poses with the learned potential PET-MAD (93 atoms): 1,129 s on 16 vCPUs (Intel Xeon).", "a search for a step's saddles with the learned potential PET-MAD (93 atoms): 1,108 s on 16 vCPUs (Intel Xeon).", "rev-vdW-DF2 search for a saddle and its ends in our DFT code, with the learned potential PET-MAD choosing the steps (93 atoms): 2,285 s on 16 vCPUs (Intel Xeon).", "rev-vdW-DF2 relaxation of a slab in our DFT code (80 atoms): 41 s on 16 vCPUs (AMD EPYC).", "rev-vdW-DF2 single point on a slab in our DFT code, with a search for lower electronic states, 3 runs (80 to 93 atoms): 50 to 641 s each on 16 vCPUs (AMD EPYC, Intel Xeon).", "r²SCAN+rVV10 single point on a slab in our DFT code, with a search for lower electronic states, 2 runs (80 to 93 atoms): 185 to 393 s each on 16 vCPUs (AMD EPYC, Intel Xeon).", "optB88-vdW single point on a slab in our DFT code, with a search for lower electronic states, 2 runs (80 to 93 atoms): 68 to 249 s each on 16 vCPUs (AMD EPYC, Intel Xeon).", "RPBE single point on a slab in our DFT code, with a search for lower electronic states, 2 runs (80 to 93 atoms): 60 to 121 s each on 16 vCPUs (AMD EPYC, Intel Xeon).", "searches for saddles and their ends with a learned potential, and not DFT (93 atoms): 21 s on one shared H100.", "rev-vdW-DF2 force constants of an adsorbate by finite differences in our DFT code, 3 runs (93 atoms): 463 to 926 s each on 16 vCPUs (AMD EPYC, Intel Xeon)."]}